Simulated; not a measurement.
{"material": "R-3c Zr₃O(10-11) on Cmcm HfGe₂(021)", "family": "joints between two conductors", "design": {"substrate": "HfGe2", "film": "Zr3O", "fit": 1}, "method": "One abrupt interface between two stoichiometric slabs in vacuum, at 0 K, with the film strained to the substrate. Indices are on the axes of each space group's standard setting. Each crystal was relaxed beforehand in r²SCAN+rVV10 in VASP. The learned potential PET-MAD ranked its faces and endings, and with D3 chose the arrangement, and but for magnetic metals and some other magnets set the film's thinning and inner displacements and each slab's far face, which DFT holds as they are. r²SCAN+rVV10 in our DFT code (PAW, 480 eV, dipole correction) relaxed up to 6 Å on each side of the interface, and the same atoms of each slab alone, for up to three pairs of endings. The values are those of the pair with the highest work of separation less the cost of its two cuts, which is the potential's less what the bare slabs gain in DFT.", "check_against_measurements": {"summary": "The works were compared with published values for 30 pairs. The 6 pairs of solid elements, whose values rest on estimated surface energies, were 0.27 J/m² off (root mean square), but the 24 of a metal on a carbide, nitride or boride, mostly measured as liquid drops and then raised by 28% (the median by which the solid metals' calculated surface energies exceed their liquids' measured surface tensions), were 1.3 J/m² too high on average, and their differences hardly beat predicting none (1.15 against 1.26 J/m²). The work functions of 41 faces, nearly all of elements, were 0.31 eV off, and 0.11 eV too low on average. Works between other compounds, and the distance, are unchecked. About a fifth of the library was added after this comparison: most of its magnets, ordered alloys and semimetals, every crystal of over 24 atoms, and those with Pr, Nd or a noble gas.", "properties": {"work of separation": {"bar": "missed, with an error in a change of 1.18 J/m², against a bar of 0.45 and 1.44 for predicting no change", "least_change_taken_as_resolved": "1.45 J/m²"}, "contact potential": {"bar": "missed, with an error in a change of 0.41 eV, against a bar of 0.30 and 0.82 for predicting no change", "least_change_taken_as_resolved": "0.45 eV"}}}, "warnings": ["Nothing tests how far the two crystals would react in time, or whether this interface could be grown. Other faces, endings or oxygen contents can give very different values."], "caution": "Some of these results are doubtful; see the notes after them.", "substrate": {"formula": "HfGe2", "space_group": "Cmcm", "lattice_lengths_A": [3.78, 14.938, 3.733], "face": "(021)", "cells_in_the_ending": 1, "outer_planes_before_relaxing": "Ge, Ge at 0.4 Å, Hf₂ at 1.2 Å, Ge at 2.1 Å", "on_the_relaxed_bare_face": "each element's outermost atom lies at a depth of 0.0 Å for Ge and 1.1 Å for Hf", "bare_work_function_eV": 4.7}, "film": {"formula": "Zr3O", "space_group": "R-3c", "lattice_lengths_A": [5.644, 5.644, 15.541], "face": "(10-11)", "cells_in_the_ending": 1, "outer_planes_before_relaxing": "Zr, Zr at 0.7 Å, O at 1.2 Å, Zr at 1.6 Å", "on_the_relaxed_bare_face": "each element's outermost atom lies at a depth of 0.0 Å for Zr and 0.9 Å for O", "note": "The lattice lengths are the unstrained crystal's, and the bare levels the strained film's.", "bare_work_function_eV": 3.15}, "fit": "3 cells of Zr₃O(10-11) on 3 of HfGe₂(021), with [2-31-1] along [31-2], in 94.7 Å² and 132 atoms; the film is strained by +4.4% and −1.4% in the plane and −1.1% along its normal", "values": {"work_of_separation_J_per_m2": 3.05, "shortest_distance_across_A": 2.63, "contact_potential_eV": -1.55}, "standard_errors": {"work_of_separation_J_per_m2": 0.01, "contact_potential_eV": 0.29, "shortest_distance_across_A": 0.18}, "definitions": {"work_of_separation_J_per_m2": "The energy to part the interface into two relaxed slabs, with the film still strained.", "shortest_distance_across_A": "The shortest distance between an atom of the substrate and one of the film.", "contact_potential_eV": "The film's work function less the substrate's, on the bare faces that join.", "standard_errors": "Rough allowances for tied endings, a field in a slab, charge in r²SCAN's bands or a semimetal's gap on the k-mesh. They aren't statistical, and leave out the method's own error."}, "search": ["the learned potential PET-MAD, with D3's dispersion, relaxed 48 placings of 3 pairs of endings, and has a work of separation of 3.18 J/m² for this one", "HfGe₂ ends, before relaxing and in one cell of its face, in Ge, Ge at 0.4 Å, Hf₂ at 1.2 Å, Ge at 2.1 Å", "Zr₃O ends, before relaxing and in one cell of its face, in Zr, Zr at 0.7 Å, O at 1.2 Å, Zr at 1.6 Å"], "other_endings": ["in the same DFT with Zr₃O ending in O, Zr at 0.4 Å, Zr at 1.2 Å, Zr at 1.9 Å, which ranks 0.10 J/m² behind: contact potential −0.97 eV and work of separation 3.07 J/m², with a bare work function of 3.73 eV for Zr₃O and O–Hf nearest across (its joined cell's furthest atom, of Ge, moved 2.52 Å; less sure, for a rearranged joined cell and the start of a reaction or of mixing)", "in the same DFT with Zr₃O ending in Zr, O at 0.4 Å, Zr at 0.9 Å, Zr at 1.6 Å, which ranks 0.29 J/m² behind: contact potential −1.58 eV and work of separation 2.76 J/m², with a bare work function of 3.12 eV for Zr₃O and Zr–Ge nearest across (its joined cell's furthest atom, of O, moved 1.59 Å; less sure, for a rearranged joined cell and the start of a reaction or of mixing)", "another pair of endings ties with the first, in this ranking or in the potential's alone, so its values could have come first"], "bonding": "shortest distance across 2.63 Å (Zr–Ge, the film's atom first); contacts within 1.17 times their covalent radii and 0.7 Å of both atoms' shortest: Zr–Ge 20.1 per nm² at 2.63–3.20 Å, Zr–Hf 5.3 per nm² at 2.92–3.45 Å", "structure": {"cell_A": [[5.67, 8.35, 0.0], [-5.67, 8.35, 0.0], [0.0, 0.0, 38.4]], "symbols": "Ge Ge Hf Hf Ge Ge Ge Ge Hf Hf Ge Ge Ge Ge Hf Hf Ge Ge Ge Ge Hf Hf Ge Ge Ge Ge Hf Hf Ge Ge Ge Ge Hf Hf Ge Ge Ge Ge Hf Hf Ge Ge Ge Ge Hf Hf Ge Ge Ge Ge Hf Hf Ge Ge Ge Ge Hf Hf Ge Ge Ge Ge Hf Hf Ge Ge Ge Ge Hf Hf Ge Ge Zr O Zr Zr Zr O Zr Zr Zr O Zr Zr Zr O Zr Zr Zr O Zr Zr Zr O Zr Zr Zr O Zr Zr Zr O Zr Zr Zr O Zr Zr Zr O Zr Zr Zr O Zr Zr Zr O Zr Zr Zr O Zr Zr Zr O Zr Zr Zr O Zr Zr", "substrate_atoms": 72, "positions_from_the_learned_potential_A": [[0.0, 13.4, 7.14], [0.0, 9.56, 7.4], [-3.78, 6.83, 8.33], [1.89, 11.64, 8.5], [1.89, 8.85, 9.02], [-0.0, 13.62, 9.62], [-0.0, 11.2, 10.44], [-3.78, 7.94, 10.89], [1.89, 13.52, 11.62], [1.89, 9.85, 11.87], [-0.0, 15.44, 12.55], [-0.0, 12.06, 12.95], [0.0, 9.64, 13.83], [-3.78, 6.26, 14.23], [1.88, 11.84, 14.91], [-0.03, 16.55, 15.17], [-0.03, 13.76, 15.83], [0.01, 10.41, 16.34], [-3.79, 8.09, 17.12], [1.83, 12.91, 17.62], [1.91, 10.11, 18.25], [-0.01, 14.89, 18.3], [0.12, 12.37, 19.64], [0.03, 7.84, 19.75], [1.89, 5.05, 7.14], [-3.78, 9.56, 7.4], [3.78, 6.83, 8.33], [-1.89, 11.64, 8.5], [-1.89, 8.85, 9.02], [1.89, 5.27, 9.62], [1.89, 2.85, 10.44], [3.78, 7.94, 10.89], [-1.89, 13.52, 11.62], [-1.89, 9.85, 11.87], [1.89, 7.09, 12.55], [1.89, 3.71, 12.95], [-3.78, 9.64, 13.83], [3.78, 6.26, 14.23], [-1.89, 11.82, 14.9], [1.91, 8.18, 15.19], [1.92, 5.39, 15.91], [-3.76, 10.46, 16.36], [3.79, 8.15, 17.3], [-1.84, 12.87, 17.68], [-1.8, 10.11, 18.34], [1.98, 6.51, 18.41], [2.01, 3.58, 19.26], [-3.77, 8.63, 19.62], [-1.89, 5.05, 7.14], [3.78, 9.56, 7.4], [0.0, 6.83, 8.33], [-0.0, 3.29, 8.5], [0.0, 0.5, 9.02], [-1.89, 5.27, 9.62], [-1.89, 2.85, 10.44], [0.0, 7.94, 10.89], [-0.0, 5.17, 11.62], [-0.0, 1.5, 11.87], [-1.89, 7.09, 12.55], [-1.89, 3.71, 12.95], [3.78, 9.64, 13.83], [-0.0, 6.26, 14.23], [0.0, 3.51, 14.93], [-1.88, 8.19, 15.16], [-1.9, 5.4, 15.9], [3.79, 10.45, 16.33], [-0.0, 7.99, 17.15], [0.01, 4.56, 17.59], [-0.02, 1.82, 18.35], [-2.01, 6.55, 18.37], [-2.16, 3.78, 19.34], [3.78, 7.69, 20.19], [-1.27, 4.41, 31.26], [-0.23, 0.65, 31.08], [1.06, 13.45, 30.7], [-1.94, 7.06, 29.98], [-4.97, 8.03, 29.27], [-3.79, 6.2, 28.88], [-2.55, 4.41, 28.44], [0.05, 2.58, 27.74], [-3.01, 7.18, 26.96], [-1.73, 9.02, 26.57], [5.21, 8.07, 26.15], [-3.55, 9.9, 25.43], [-0.95, 2.49, 24.63], [0.34, 0.69, 24.23], [-4.06, 7.19, 23.92], [-1.46, 5.29, 23.11], [-4.53, 9.97, 22.28], [-3.27, 6.09, 22.13], [-2.0, 7.84, 21.51], [0.59, 15.29, 21.15], [4.4, 7.19, 31.26], [-0.23, 11.79, 31.08], [1.06, 7.89, 30.7], [3.73, 9.84, 29.98], [0.7, 10.81, 29.27], [1.88, 8.98, 28.88], [3.12, 7.2, 28.44], [0.05, 13.71, 27.74], [2.66, 9.96, 26.96], [-1.73, 3.45, 26.57], [-0.48, 10.86, 26.17], [2.12, 12.68, 25.49], [-0.96, 13.66, 24.63], [0.31, 11.81, 24.33], [1.62, 9.97, 23.94], [4.19, 8.07, 23.13], [1.2, 12.64, 22.5], [2.24, 9.02, 22.14], [3.75, 10.44, 21.36], [0.62, 10.09, 21.02], [-1.27, 9.98, 31.26], [-0.23, 6.22, 31.08], [1.06, 2.32, 30.7], [-1.94, 12.62, 29.98], [0.7, 5.25, 29.27], [1.88, 3.41, 28.88], [-2.55, 9.98, 28.44], [0.05, 8.14, 27.74], [2.66, 4.39, 26.96], [3.94, 6.24, 26.57], [-0.44, 5.26, 26.12], [2.11, 7.08, 25.44], [-0.93, 8.05, 24.68], [0.33, 6.22, 24.21], [1.62, 4.4, 23.75], [-1.44, 10.85, 23.14], [1.16, 7.15, 22.34], [-3.13, 11.63, 22.18], [-2.15, 13.34, 21.16], [-0.0, 4.95, 20.4]], "relaxed_positions_A": [[0.0, 13.4, 7.14], [0.0, 9.56, 7.4], [-3.78, 6.83, 8.33], [1.89, 11.64, 8.5], [1.89, 8.85, 9.02], [-0.0, 13.62, 9.62], [-0.0, 11.2, 10.44], [-3.78, 7.94, 10.89], [1.89, 13.52, 11.62], [1.89, 9.85, 11.87], [0.0, 15.44, 12.55], [0.0, 12.06, 12.95], [0.0, 9.64, 13.83], [-3.78, 6.26, 14.23], [1.89, 11.83, 14.93], [-0.02, 16.55, 15.18], [-0.02, 13.76, 15.83], [0.02, 10.41, 16.37], [-3.78, 8.08, 17.1], [1.84, 12.89, 17.62], [1.95, 10.09, 18.33], [0.03, 14.9, 18.31], [0.1, 12.34, 19.63], [-0.02, 7.87, 19.77], [1.89, 5.05, 7.14], [-3.78, 9.56, 7.4], [3.78, 6.83, 8.33], [-1.89, 11.64, 8.5], [-1.89, 8.85, 9.02], [1.89, 5.27, 9.62], [1.89, 2.85, 10.44], [3.78, 7.94, 10.89], [-1.89, 13.52, 11.62], [-1.89, 9.85, 11.87], [1.89, 7.09, 12.55], [1.89, 3.71, 12.95], [-3.78, 9.64, 13.83], [3.78, 6.26, 14.23], [-1.89, 11.84, 14.93], [1.9, 8.2, 15.2], [1.91, 5.41, 15.9], [-3.77, 10.46, 16.38], [3.8, 8.09, 17.23], [-1.85, 12.91, 17.71], [-1.81, 10.16, 18.4], [1.94, 6.54, 18.42], [1.97, 3.6, 19.31], [-3.73, 8.63, 19.59], [-1.89, 5.05, 7.14], [3.78, 9.56, 7.4], [0.0, 6.83, 8.33], [-0.0, 3.29, 8.5], [0.0, 0.5, 9.02], [-1.89, 5.27, 9.62], [-1.89, 2.85, 10.44], [0.0, 7.94, 10.89], [-0.0, 5.17, 11.62], [-0.0, 1.5, 11.87], [-1.89, 7.09, 12.55], [-1.89, 3.71, 12.95], [3.78, 9.64, 13.83], [0.0, 6.26, 14.23], [0.01, 3.5, 14.95], [-1.88, 8.21, 15.17], [-1.9, 5.4, 15.88], [3.8, 10.44, 16.37], [-0.01, 7.99, 17.16], [-0.0, 4.55, 17.62], [-0.02, 1.81, 18.42], [-2.01, 6.56, 18.36], [-2.15, 3.86, 19.37], [3.79, 7.92, 19.97], [-1.3, 4.46, 31.28], [-0.26, 0.7, 31.1], [1.02, 13.5, 30.72], [-1.97, 7.1, 30.0], [-5.0, 8.08, 29.28], [-3.82, 6.24, 28.9], [-2.58, 4.46, 28.45], [0.02, 2.62, 27.76], [-3.04, 7.22, 26.98], [-1.76, 9.06, 26.59], [5.17, 8.13, 26.17], [-3.56, 9.95, 25.42], [-0.94, 2.54, 24.67], [0.33, 0.72, 24.24], [-4.08, 7.24, 23.91], [-1.5, 5.33, 23.17], [-4.5, 10.03, 22.3], [-3.34, 6.15, 22.09], [-2.04, 7.85, 21.56], [0.52, 15.41, 21.14], [4.37, 7.24, 31.28], [-0.26, 11.83, 31.1], [1.02, 7.94, 30.72], [3.7, 9.89, 30.0], [0.67, 10.86, 29.28], [1.85, 9.03, 28.9], [3.09, 7.24, 28.45], [0.02, 13.76, 27.76], [2.63, 10.01, 26.98], [-1.76, 3.5, 26.59], [-0.5, 10.91, 26.18], [2.12, 12.72, 25.48], [-0.96, 13.71, 24.67], [0.31, 11.85, 24.33], [1.65, 10.04, 23.94], [4.18, 8.12, 23.14], [1.14, 12.72, 22.47], [2.28, 9.02, 22.14], [3.78, 10.46, 21.33], [0.65, 10.1, 21.06], [-1.3, 10.02, 31.28], [-0.26, 6.27, 31.1], [1.02, 2.37, 30.72], [-1.97, 12.67, 30.0], [0.67, 5.29, 29.28], [1.85, 3.46, 28.9], [-2.58, 10.03, 28.45], [0.02, 8.19, 27.76], [2.63, 4.44, 26.98], [3.91, 6.28, 26.59], [-0.47, 5.32, 26.15], [2.09, 7.12, 25.44], [-0.98, 8.11, 24.69], [0.3, 6.28, 24.25], [1.58, 4.46, 23.75], [-1.42, 10.93, 23.13], [1.1, 7.21, 22.38], [-3.12, 11.75, 22.2], [-2.14, 13.43, 21.11], [-0.0, 5.04, 20.43]], "largest_force_eV_per_A": 0.051}, "notes_on_the_results": {"warnings": ["The crystals have begun to react or mix, and the values include that. These atoms have lost at least half of their shortest bonds to their own crystal, and are bonded to the other: 1 Zr of Zr₃O (from O to Ge)."]}, "run_times": ["structure search with the learned potential PET-MAD and D3 (132 atoms): 277 s on 16 vCPUs (AMD EPYC).", "r²SCAN+rVV10 relaxation of a slab in our DFT code, 7 runs (60 to 132 atoms): 56 to 1,234 s each on 16 vCPUs (AMD EPYC, Intel Xeon).", "r²SCAN+rVV10 single point of a slab in our DFT code, 3 runs (132 atoms): 237 to 401 s each on 60 vCPUs (Intel Xeon).", "r²SCAN+rVV10 single point of a slab in our DFT code, 4 runs (60 to 72 atoms): 59 to 201 s each on 16 vCPUs (AMD EPYC)."]}